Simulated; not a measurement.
{"material": "amorphous Hf₄₃Y₃₆Al₂₁ oxynitride with 43% N", "family": "amorphous high-κ oxides", "design": {"base": "Hf", "second": "Y", "second_percent": 36, "third": "Al", "third_percent": 21, "fourth": null, "fourth_percent": 0, "nitrogen": 43}, "nominal_atomic_percent": {"Al": 8.71, "Hf": 17.83, "N": 25.17, "O": 33.36, "Y": 14.93}, "method": "One cell of this glass, which learned potentials quenched from the melt and DFT then relaxed. One cell's values scatter about the glass's. Springs kept the hot anions from pairing. So fast a quench leaves more disorder than a real glass has, and the composition may really crystallise or unmix. VASP then calculated the cells in r²SCAN+rVV10 at one k-point, without spin. A cell counts as relaxed if no force is over 0.15 eV/Å. A learned potential proposes how the ions follow a strain or a field, and directions in which it slides are pinned. That can leave one cell's modulus a fifth too high. The moduli are Voigt's averages, an upper bound. Neighbours are counted within 1.32 times the cation's usual distance to its three nearest anions, and their means are over the cations. The mean bond length averages each kind of bond's median. The formation energy is from the elements' crystals and molecules, whose runs had their own cutoff and k-meshes, with no correction. The electrons' responses are plain r²SCAN's. The spectrum is of independent electrons on a finer mesh, with the empty bands raised by HSE06's shift. Tauc's line is fitted where α is 30,000 to 200,000 per cm, and no gap is given where it ends well below the cells' lowest transitions. The index is at 633 nm, from ε∞ in a finite field, with that spectrum's dispersion.", "check_against_measurements": {"summary": "Against measurements on dense films and bulk glasses of oxides and oxynitrides, this method's mean error, and its root-mean-square error in a change, were: density 1% low and 5% (45 cases); Young's modulus 18% low and 21% (29 cases); index 1% high and 3% (34 cases); dielectric constant κ 3% low and 37% (76 cases); Tauc gap 13% low and 23% (31 cases, and 1 with no value). Over amorphous materials of all sorts, they were 1% high and 2% for 50 bond lengths, and 1% high and 13% for 53 coordination numbers. No formation energy or thermal conductivity was compared.", "properties": {"density": {"bar": "met", "least_change_taken_as_resolved": "12%"}, "Young's modulus": {"bar": "missed, with an error in a change of 21% (23% among films), against a bar of 11% and 64% for predicting no change", "least_change_taken_as_resolved": "26%"}, "refractive index": {"bar": "missed, with an error in a change of 4.1% among films, against a bar of 3.5% and 19% for predicting no change", "least_change_taken_as_resolved": "7%"}, "dielectric constant κ": {"bar": "missed, with an error in a change of 37% (45% among films), against a bar of 15% and 90% for predicting no change", "least_change_taken_as_resolved": "57%"}, "Tauc gap": {"bar": "missed, with an error in a change of 23%, against a bar of 9% and 39% for predicting no change", "least_change_taken_as_resolved": "26%"}, "mean bond length": {"bar": "missed, with an error in a change of 2.7% among films, against a bar of 2% and 22% for predicting no change", "least_change_taken_as_resolved": "4%"}, "mean coordination number": {"bar": "missed, with an error in a change of 13% (15% among films), against a bar of 10% and 69% for predicting no change", "least_change_taken_as_resolved": "17%"}}}, "atoms_in_the_cell": {"Al": 9, "Hf": 17, "N": 25, "O": 34, "Y": 16}, "density_g_per_cm3": 6.847, "youngs_modulus_gpa": 137.649, "mean_coordination": 5.476, "mean_bond_length_angstrom": 2.164, "formation_energy_ev_per_atom": -2.772, "static_dielectric_constant": 19.024, "refractive_index": 2.247, "tauc_gap_ev": 3.484, "bulk_modulus_gpa": 119.38, "shear_modulus_gpa": 52.625, "electronic_dielectric_constant": 4.791, "hse06_gap_between_levels_at_gamma_ev": 3.762, "failures": [], "structure_from_the_learned_potential": {"cubic_cell_side_angstrom": 11.095, "positions_angstrom": {"Al": [[2.479, 9.427, 9.349], [9.181, 3.019, 4.036], [0.368, 0.178, 4.165], [7.236, 5.917, 8.933], [7.883, 11.042, 7.912], [2.108, 7.085, 0.875], [2.277, 1.394, 10.362], [10.385, 1.542, 9.988], [8.546, 0.139, 2.941]], "Hf": [[5.124, 6.01, 2.109], [3.29, 0.979, 1.921], [7.271, 0.743, 11.009], [2.839, 4.058, 1.496], [7.64, 8.71, 0.243], [6.186, 2.943, 2.787], [0.328, 3.773, 5.427], [0.235, 2.008, 1.996], [10.837, 5.276, 2.463], [5.213, 3.417, 10.575], [8.811, 9.426, 5.602], [9.81, 6.699, 10.63], [8.006, 6.339, 3.112], [4.392, 9.819, 11.039], [3.945, 6.405, 9.658], [2.68, 9.165, 2.735], [6.184, 8.766, 8.507]], "N": [[2.153, 2.558, 2.724], [9.333, 6.369, 1.538], [2.379, 5.406, 8.845], [0.701, 2.116, 11.054], [1.509, 10.986, 2.662], [5.76, 6.552, 4.153], [8.096, 7.388, 9.626], [7.102, 9.657, 6.847], [10.033, 3.51, 2.043], [2.475, 10.695, 10.791], [4.301, 4.327, 2.923], [4.256, 9.624, 8.485], [4.412, 5.217, 0.173], [9.265, 5.022, 4.128], [2.912, 7.963, 10.465], [3.479, 2.427, 0.295], [7.854, 1.851, 3.515], [3.382, 7.14, 2.3], [9.667, 4.848, 9.829], [4.298, 10.067, 1.942], [6.489, 2.479, 0.809], [1.739, 2.641, 6.139], [8.639, 1.943, 10.122], [1.234, 5.405, 0.887], [7.575, 10.193, 9.544]], "O": [[10.864, 10.984, 9.664], [6.77, 7.694, 1.87], [8.401, 7.702, 4.622], [1.409, 9.528, 7.981], [10.817, 1.94, 4.12], [3.812, 4.707, 5.924], [10.001, 8.139, 6.778], [1.093, 8.345, 1.619], [0.121, 7.565, 9.528], [6.976, 4.801, 2.16], [9.47, 3.141, 5.939], [4.402, 0.67, 6.083], [7.715, 5.242, 7.325], [4.857, 3.046, 8.632], [1.186, 5.112, 4.046], [2.585, 7.522, 6.256], [4.775, 1.453, 3.211], [3.754, 8.931, 4.413], [10.816, 2.504, 8.504], [6.89, 4.492, 9.879], [9.856, 10.473, 4.152], [2.55, 1.491, 8.614], [9.637, 8.892, 0.097], [5.328, 0.438, 10.424], [9.949, 0.487, 1.757], [5.731, 8.377, 10.582], [7.351, 10.331, 4.144], [0.107, 5.306, 6.738], [1.276, 10.81, 5.569], [7.587, 10.495, 1.421], [5.637, 6.68, 8.359], [7.067, 1.441, 7.469], [9.52, 10.881, 7.19], [5.898, 3.136, 4.981]], "Y": [[3.056, 9.686, 6.323], [0.255, 10.153, 0.708], [8.389, 3.889, 0.445], [6.464, 0.989, 5.305], [1.12, 7.003, 7.678], [9.301, 6.149, 6.092], [9.884, 9.211, 8.832], [3.522, 2.752, 4.621], [5.812, 8.866, 3.533], [2.988, 3.655, 7.671], [3.136, 6.354, 4.539], [8.718, 3.226, 8.146], [0.7, 0.805, 7.395], [5.928, 5.094, 5.837], [0.659, 4.236, 9.98], [4.797, 0.852, 8.233]]}}, "structure_relaxed_by_dft": {"cubic_cell_side_angstrom": 11.07, "positions_angstrom": {"Al": [[2.466, 9.426, 9.347], [9.166, 3.017, 3.994], [0.385, 0.177, 4.136], [7.229, 5.899, 8.911], [7.845, 10.991, 7.9], [2.081, 7.084, 0.878], [2.258, 1.392, 10.319], [10.357, 1.527, 9.962], [8.524, 0.138, 2.942]], "Hf": [[5.118, 6.029, 2.073], [3.305, 0.983, 1.86], [7.276, 0.73, 11.044], [2.819, 4.074, 1.471], [7.616, 8.651, 0.254], [6.155, 2.956, 2.781], [0.303, 3.763, 5.415], [0.214, 2.004, 1.966], [10.821, 5.303, 2.466], [5.199, 3.418, 10.533], [8.812, 9.424, 5.587], [9.807, 6.686, 10.618], [7.977, 6.318, 3.136], [4.388, 9.75, 11.027], [3.966, 6.431, 9.632], [2.676, 9.152, 2.77], [6.192, 8.719, 8.476]], "N": [[2.151, 2.545, 2.666], [9.301, 6.393, 1.549], [2.415, 5.4, 8.828], [0.691, 2.124, 11.012], [1.503, 10.977, 2.623], [5.749, 6.529, 4.157], [8.088, 7.376, 9.579], [7.086, 9.608, 6.832], [10.008, 3.526, 2.082], [2.484, 10.687, 10.789], [4.29, 4.322, 2.894], [4.258, 9.581, 8.497], [4.405, 5.227, 0.161], [9.265, 5.033, 4.137], [2.894, 7.955, 10.455], [3.451, 2.461, 0.246], [7.832, 1.853, 3.477], [3.353, 7.12, 2.3], [9.642, 4.842, 9.805], [4.285, 10.024, 1.95], [6.459, 2.474, 0.801], [1.716, 2.626, 6.113], [8.612, 1.937, 10.118], [1.191, 5.41, 0.854], [7.528, 10.164, 9.543]], "O": [[10.854, 10.957, 9.641], [6.721, 7.655, 1.876], [8.373, 7.704, 4.62], [1.407, 9.518, 7.971], [10.807, 1.923, 4.1], [3.798, 4.681, 5.902], [10.014, 8.135, 6.755], [1.075, 8.322, 1.657], [0.143, 7.555, 9.516], [6.963, 4.791, 2.162], [9.431, 3.112, 5.913], [4.391, 0.696, 6.098], [7.717, 5.211, 7.321], [4.876, 3.042, 8.585], [1.185, 5.105, 4.036], [2.583, 7.512, 6.23], [4.758, 1.445, 3.192], [3.781, 8.918, 4.42], [10.776, 2.48, 8.473], [6.876, 4.496, 9.874], [9.851, 10.443, 4.108], [2.549, 1.466, 8.579], [9.603, 8.866, 0.089], [5.315, 0.413, 10.462], [9.876, 0.494, 1.705], [5.708, 8.28, 10.553], [7.356, 10.346, 4.173], [0.098, 5.282, 6.753], [1.288, 10.752, 5.529], [7.54, 10.406, 1.462], [5.634, 6.634, 8.294], [7.05, 1.425, 7.472], [9.482, 10.859, 7.169], [5.898, 3.161, 4.964]], "Y": [[3.073, 9.673, 6.33], [0.249, 10.113, 0.721], [8.368, 3.873, 0.452], [6.451, 1.04, 5.3], [1.129, 6.996, 7.654], [9.285, 6.159, 6.11], [9.879, 9.191, 8.807], [3.494, 2.751, 4.585], [5.834, 8.862, 3.563], [2.991, 3.627, 7.645], [3.163, 6.336, 4.523], [8.677, 3.192, 8.103], [0.688, 0.784, 7.356], [5.902, 5.104, 5.888], [0.647, 4.221, 9.901], [4.801, 0.84, 8.248]]}}, "run_times": ["melt and quench on the learned potential PET-MAD-S 1.6 (with VASP's single points, to correct its pressure), 6 runs (99 to 101 atoms): 7,226 to 7,658 s each on 4 vCPUs (AMD EPYC).", "r²SCAN+rVV10 relaxation in VASP, 6 runs (99 to 101 atoms): 323 to 824 s each on 16 vCPUs (AMD EPYC, Intel Xeon).", "r²SCAN response to a field in VASP, 4 runs (99 to 101 atoms): 1,576 to 1,921 s each on 16 vCPUs (AMD EPYC).", "r²SCAN+rVV10 force constants in VASP, 4 runs (99 to 101 atoms): 740 to 1,082 s each on 16 vCPUs (AMD EPYC).", "r²SCAN+rVV10 elastic constants in VASP, 6 runs (99 to 101 atoms): 730 to 1,350 s each on 16 vCPUs (AMD EPYC, Intel Xeon).", "HSE06 levels in VASP, 4 runs (99 to 101 atoms): 163 to 319 s each on 16 vCPUs (AMD EPYC, Intel Xeon).", "r²SCAN optical spectrum in VASP, 4 runs (99 to 101 atoms): 925 to 1,255 s each on 16 vCPUs (AMD EPYC, Intel Xeon)."]}